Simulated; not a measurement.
{"material": "amorphous Ta₂Zr₂O₉ on Ge", "family": "amorphous insulators on silicon, germanium and other cubic channels", "design": {"channel": "Ge", "host": "Ta", "guest": "Zr", "share": 0.5, "nitrogen": 0}, "what": "one periodic stack of amorphous Ta₂Zr₂O₉ and Ge(001), with two interfaces", "formula": "Ta18Zr18Ge88O97", "method": "A stack is periodic, with two abrupt interfaces on Ge(001), and has no native oxide, interlayer, hydrogen or fixed charge. The insulator has just enough extra anions to take the electrons of the faces' cut bonds. The insulator was melted and quenched between the faces by the learned potential PET-MAD, with every mass set to 25 u, under restraints that keep the channel whole, its back bonds free of anions, the anions apart and the film unpolarised. Then r²SCAN relaxed it for up to about eight steps at one k-point, with the channel's inner planes held, and lined up the two sides by the potentials at their atoms. The insulator's edges are medians over 6 cells of the glass alone, which PET-MAD quenched and r²SCAN relaxed. They are from PBE0 with 1/ε∞ of exact exchange, in one snapshot of PET-MAD's zero-point and 300 K vibrations. The channel's edges are HSE06's at r²SCAN's lattice, with the valence edge raised as spin–orbit coupling raises r²SCAN's. The code is our DFT code, but for the channel's lattice and spin–orbit shift and the glass's ε∞, which are VASP's.", "check_against_measurements": {"summary": "This method failed its check, against internal photoemission from one group on 12 channels and photoemission from seven groups on silicon. Between channels, a change in the insulator's conduction edge over the channel's valence edge was 0.68 eV off (root mean square), where 0.5 was allowed and predicting no change gives 0.70. A change of insulator was 0.69 eV off for electrons, against 0.64, and 0.87 for holes, against 0.92. Without silica, both were about twice as far off as predicting no change. Against internal photoemission, the conduction edges of insulators other than silica lay 0.5 eV too low on silicon, on average, and 0.5 eV too high on germanium. Barriers for holes were 0.7 eV too high on average, and Al₂O₃'s and HfO₂'s on silicon 0.9 to 2.3 eV too high. Nine of the alloy channels weren't compared, SiGe among them. The channel's gap, which the barrier for electrons subtracts, is unchecked, as are the density, the permittivity and the bonds.", "properties": {}}, "caveats": ["The potential feels no long-range field, and it sets where the ions near the interface end up, and so the interface's dipole. Melting eight pairs again in r²SCAN moved their mean barriers by up to 0.7 eV, and the standard errors leave that out.", "A stack has a gap if r²SCAN gives it over 0.3 eV at its one k-point. The others are averaged in, and the mean is unsound if they are the majority.", "By our own rule, a cell is partly crystallised if its cations' strongest Bragg peak is over half a perfect crystal's. Glassy ones have 0.15 to 0.4 of it, and some lie between.", "The hybrid's gaps of these glasses can miss those of real films by about 2 eV either way. Silica's is 9.9 eV against a measured 8.9 (Afanas'ev and Stesmans, 2000)."], "this_stack": {"electron_barrier_ev": 1.999, "hole_barrier_ev": 2.935, "r2scan_gap_at_one_k_point_ev": 0.796}, "mean_of_all_stacks": {"electron_barrier_ev": 1.91, "hole_barrier_ev": 3.024, "percent_with_a_gap": 100.0}, "partly_crystallised": false, "strongest_bragg_peak_of_the_cations": 0.24, "mean_atom_of_the_channel_faces": {"bonds_to_insulator_anions": 2.062, "bonds_to_insulator_cations": 0.0, "bonds_along_the_face": 0.0, "share_with_under_four_bonds": 0.0}, "largest_force_left_ev_angstrom": 0.054, "quench_ps": 13.8, "structure_from_learned_potential": {"lattice_angstrom": [[11.361, 0.0, 0.0], [0.0, 11.361, 0.0], [0.0, 0.0, 31.509]], "sites_fractional": [["Ge", 0.9746, 0.9741, 0.451], ["Ge", 0.2685, 0.2558, 0.4487], ["Ge", 0.0159, 0.5143, 0.4472], ["Ge", 0.2307, 0.7115, 0.4536], ["Ge", 0.5211, 0.0168, 0.4482], ["Ge", 0.7291, 0.2203, 0.455], ["Ge", 0.4745, 0.4696, 0.4579], ["Ge", 0.7651, 0.7639, 0.4559], ["Ge", 0.125, 0.3686, 0.4058], ["Ge", 0.3794, 0.1229, 0.4035], ["Ge", 0.1255, 0.866, 0.4094], ["Ge", 0.3757, 0.6119, 0.4084], ["Ge", 0.6228, 0.3703, 0.4108], ["Ge", 0.8699, 0.1181, 0.4069], ["Ge", 0.6277, 0.8683, 0.4074], ["Ge", 0.8719, 0.628, 0.4068], ["Ge", 0.9958, 0.246, 0.3623], ["Ge", 0.2476, 0.9952, 0.3627], ["Ge", 0.9991, 0.7497, 0.3614], ["Ge", 0.2489, 0.4958, 0.361], ["Ge", 0.5027, 0.252, 0.3609], ["Ge", 0.7467, 0.9961, 0.3609], ["Ge", 0.497, 0.7457, 0.3634], ["Ge", 0.7468, 0.4974, 0.3638], ["Ge", 0.125, 0.125, 0.3155], ["Ge", 0.375, 0.375, 0.3155], ["Ge", 0.125, 0.625, 0.3155], ["Ge", 0.375, 0.875, 0.3155], ["Ge", 0.625, 0.125, 0.3155], ["Ge", 0.875, 0.375, 0.3155], ["Ge", 0.625, 0.625, 0.3155], ["Ge", 0.875, 0.875, 0.3155], ["Ge", 0.0, 0.0, 0.2704], ["Ge", 0.25, 0.25, 0.2704], ["Ge", 0.0, 0.5, 0.2704], ["Ge", 0.25, 0.75, 0.2704], ["Ge", 0.5, 0.0, 0.2704], ["Ge", 0.75, 0.25, 0.2704], ["Ge", 0.5, 0.5, 0.2704], ["Ge", 0.75, 0.75, 0.2704], ["Ge", 0.125, 0.375, 0.2254], ["Ge", 0.375, 0.125, 0.2254], ["Ge", 0.125, 0.875, 0.2254], ["Ge", 0.375, 0.625, 0.2254], ["Ge", 0.625, 0.375, 0.2254], ["Ge", 0.875, 0.125, 0.2254], ["Ge", 0.625, 0.875, 0.2254], ["Ge", 0.875, 0.625, 0.2254], ["Ge", 0.0, 0.25, 0.1803], ["Ge", 0.25, 0.0, 0.1803], ["Ge", 0.0, 0.75, 0.1803], ["Ge", 0.25, 0.5, 0.1803], ["Ge", 0.5, 0.25, 0.1803], ["Ge", 0.75, 0.0, 0.1803], ["Ge", 0.5, 0.75, 0.1803], ["Ge", 0.75, 0.5, 0.1803], ["Ge", 0.125, 0.125, 0.1352], ["Ge", 0.375, 0.375, 0.1352], ["Ge", 0.125, 0.625, 0.1352], ["Ge", 0.375, 0.875, 0.1352], ["Ge", 0.625, 0.125, 0.1352], ["Ge", 0.875, 0.375, 0.1352], ["Ge", 0.625, 0.625, 0.1352], ["Ge", 0.875, 0.875, 0.1352], ["Ge", 0.9957, 0.006, 0.0892], ["Ge", 0.2506, 0.2479, 0.0863], ["Ge", 0.001, 0.4952, 0.0885], ["Ge", 0.2539, 0.7519, 0.0916], ["Ge", 0.5073, 0.9961, 0.0895], ["Ge", 0.7575, 0.2434, 0.0916], ["Ge", 0.4991, 0.5016, 0.0898], ["Ge", 0.7468, 0.7546, 0.0881], ["Ge", 0.1214, 0.371, 0.0378], ["Ge", 0.391, 0.1272, 0.0449], ["Ge", 0.1403, 0.8904, 0.0491], ["Ge", 0.3788, 0.6324, 0.0454], ["Ge", 0.629, 0.3704, 0.0507], ["Ge", 0.899, 0.1517, 0.0424], ["Ge", 0.6351, 0.8853, 0.0386], ["Ge", 0.88, 0.6304, 0.0467], ["Ge", 0.9911, 0.3114, 0.9726], ["Ge", 0.2801, 0.996, 0.9998], ["Ge", 0.0383, 0.7388, 0.0109], ["Ge", 0.2352, 0.5277, 0.0014], ["Ge", 0.5378, 0.2334, 0.0014], ["Ge", 0.7563, 0.0386, 0.9977], ["Ge", 0.4768, 0.7784, 0.9981], ["Ge", 0.7579, 0.4891, 0.0073], ["O", 0.3116, 0.755, 0.4995], ["O", 0.6929, 0.1199, 0.708], ["O", 0.1207, 0.6108, 0.4724], ["Zr", 0.4326, 0.0002, 0.6216], ["O", 0.4335, 0.8432, 0.5825], ["O", 0.0435, 0.0194, 0.591], ["O", 0.5072, 0.2908, 0.7075], ["O", 0.5141, 0.5071, 0.5092], ["Zr", 0.5333, 0.3138, 0.8947], ["O", 0.6434, 0.9004, 0.767], ["O", 0.6884, 0.2463, 0.63], ["O", 0.5743, 0.0514, 0.5919], ["Ta", 0.9228, 0.0825, 0.8988], ["O", 0.8271, 0.316, 0.7067], ["Zr", 0.8543, 0.9503, 0.6176], ["O", 0.8, 0.8491, 0.5696], ["O", 0.2275, 0.7446, 0.6961], ["O", 0.3231, 0.9522, 0.8948], ["O", 0.6248, 0.6053, 0.7811], ["O", 0.7656, 0.0671, 0.8622], ["O", 0.833, 0.848, 0.8116], ["O", 0.6935, 0.5325, 0.9568], ["O", 0.0248, 0.0428, 0.4968], ["O", 0.2593, 0.0229, 0.739], ["O", 0.6939, 0.5765, 0.8746], ["Zr", 0.6233, 0.6274, 0.6549], ["O", 0.4053, 0.1897, 0.8831], ["Zr", 0.1522, 0.0767, 0.5375], ["O", 0.1792, 0.2708, 0.8937], ["O", 0.7475, 0.3868, 0.794], ["O", 0.6927, 0.3932, 0.5627], ["Ta", 0.4413, 0.1404, 0.8174], ["O", 0.8468, 0.3856, 0.9768], ["O", 0.9303, 0.9106, 0.8851], ["O", 0.0531, 0.3019, 0.6529], ["O", 0.0438, 0.0282, 0.7995], ["O", 0.3522, 0.4236, 0.5921], ["O", 0.9511, 0.1752, 0.9491], ["Zr", 0.2449, 0.8508, 0.7489], ["Ta", 0.8707, 0.8208, 0.9295], ["O", 0.6106, 0.7555, 0.7056], ["Ta", 0.9524, 0.911, 0.7771], ["O", 0.7738, 0.2623, 0.5067], ["O", 0.253, 0.9386, 0.6395], ["Ta", 0.2764, 0.6418, 0.6559], ["O", 0.5053, 0.9927, 0.8432], ["O", 0.8308, 0.1061, 0.5824], ["O", 0.6413, 0.1327, 0.9785], ["Zr", 0.6685, 0.1896, 0.573], ["O", 0.8727, 0.5939, 0.7642], ["Ta", 0.6444, 0.9667, 0.708], ["O", 0.3457, 0.2329, 0.7789], ["O", 0.8502, 0.5709, 0.552], ["Zr", 0.5205, 0.4583, 0.5713], ["O", 0.4503, 0.4528, 0.8752], ["Ta", 0.8736, 0.1518, 0.7205], ["O", 0.592, 0.6325, 0.5817], ["O", 0.1664, 0.4987, 0.8606], ["O", 0.1547, 0.2151, 0.5785], ["Ta", 0.357, 0.8851, 0.5346], ["O", 0.9331, 0.4359, 0.4853], ["O", 0.4907, 0.9933, 0.6853], ["Zr", 0.3356, 0.2534, 0.5879], ["O", 0.7374, 0.7702, 0.9676], ["Zr", 0.7672, 0.2407, 0.8302], ["O", 0.8736, 0.8688, 0.4711], ["Zr", 0.6514, 0.3417, 0.679], ["O", 0.7234, 0.9217, 0.6593], ["Ta", 0.7434, 0.6933, 0.5657], ["O", 0.2324, 0.1774, 0.4942], ["O", 0.5727, 0.4588, 0.6377], ["Zr", 0.1669, 0.1572, 0.7773], ["Ta", 0.2469, 0.1098, 0.8957], ["O", 0.3662, 0.8765, 0.98], ["Ta", 0.0692, 0.3644, 0.863], ["O", 0.4974, 0.0827, 0.7642], ["O", 0.9114, 0.4627, 0.8527], ["O", 0.8185, 0.1565, 0.7789], ["O", 0.7162, 0.3367, 0.8909], ["O", 0.1961, 0.7079, 0.6086], ["O", 0.2437, 0.0894, 0.9568], ["Ta", 0.662, 0.6793, 0.924], ["O", 0.0252, 0.4053, 0.7433], ["O", 0.8676, 0.9703, 0.7308], ["Zr", 0.7697, 0.5439, 0.8127], ["O", 0.499, 0.3118, 0.9562], ["O", 0.4, 0.7511, 0.7529], ["Ta", 0.1348, 0.8689, 0.6102], ["O", 0.9977, 0.8254, 0.9666], ["O", 0.1265, 0.6319, 0.9852], ["O", 0.0721, 0.8122, 0.7587], ["O", 0.2936, 0.4973, 0.9515], ["O", 0.9356, 0.3299, 0.573], ["O", 0.9272, 0.2258, 0.8648], ["Zr", 0.9855, 0.1901, 0.61], ["Ta", 0.8842, 0.4854, 0.7189], ["O", 0.2333, 0.4923, 0.6769], ["O", 0.5785, 0.2319, 0.8334], ["O", 0.4985, 0.2707, 0.5619], ["O", 0.6226, 0.1145, 0.4735], ["O", 0.0021, 0.3999, 0.9239], ["Ta", 0.3882, 0.8524, 0.8541], ["O", 0.5387, 0.7867, 0.8272], ["Ta", 0.8428, 0.4077, 0.536], ["O", 0.867, 0.6562, 0.9162], ["O", 0.4545, 0.9524, 0.4933], ["O", 0.3346, 0.0512, 0.5618], ["O", 0.3542, 0.7069, 0.8799], ["O", 0.0296, 0.17, 0.7332], ["Zr", 0.6824, 0.9196, 0.8372], ["O", 0.9932, 0.8477, 0.6384], ["O", 0.1854, 0.8917, 0.5488], ["O", 0.3626, 0.365, 0.4697], ["O", 0.2785, 0.8539, 0.8125], ["Zr", 0.3965, 0.1642, 0.7171], ["O", 0.0854, 0.0617, 0.89], ["O", 0.1048, 0.2924, 0.8119], ["Zr", 0.3116, 0.5421, 0.8922], ["O", 0.8189, 0.9903, 0.9472], ["O", 0.9845, 0.5266, 0.6779], ["O", 0.767, 0.6833, 0.6267], ["Ta", 0.5582, 0.7457, 0.7643], ["O", 0.7007, 0.8199, 0.89], ["O", 0.7071, 0.714, 0.5039], ["Ta", 0.1243, 0.3771, 0.6971], ["O", 0.7222, 0.5134, 0.6949], ["O", 0.4352, 0.6567, 0.6526], ["O", 0.2317, 0.2623, 0.7151], ["O", 0.3739, 0.1662, 0.6416], ["O", 0.5126, 0.7075, 0.9479], ["O", 0.2702, 0.0931, 0.8315], ["Zr", 0.8309, 0.4662, 0.9107], ["O", 0.9085, 0.1023, 0.6604]]}, "structure_after_r2scan": {"lattice_angstrom": [[11.361, 0.0, 0.0], [0.0, 11.361, 0.0], [0.0, 0.0, 31.509]], "sites_fractional": [["Ge", 0.97, 0.9776, 0.4487], ["Ge", 0.2684, 0.2605, 0.4459], ["Ge", 0.0151, 0.5177, 0.446], ["Ge", 0.226, 0.7153, 0.4516], ["Ge", 0.5201, 0.0226, 0.4462], ["Ge", 0.7266, 0.2238, 0.4532], ["Ge", 0.4705, 0.474, 0.455], ["Ge", 0.7645, 0.7682, 0.4529], ["Ge", 0.123, 0.3715, 0.405], ["Ge", 0.379, 0.1269, 0.402], ["Ge", 0.124, 0.8711, 0.4094], ["Ge", 0.3724, 0.6167, 0.4074], ["Ge", 0.6224, 0.3747, 0.4105], ["Ge", 0.8675, 0.1216, 0.4058], ["Ge", 0.6255, 0.8723, 0.4064], ["Ge", 0.8719, 0.6299, 0.4059], ["Ge", 0.9958, 0.2471, 0.3611], ["Ge", 0.2481, 0.9963, 0.3616], ["Ge", 0.0004, 0.7516, 0.3608], ["Ge", 0.2489, 0.4968, 0.3601], ["Ge", 0.5047, 0.2544, 0.3599], ["Ge", 0.7465, 0.9975, 0.3597], ["Ge", 0.4968, 0.747, 0.3621], ["Ge", 0.7477, 0.4985, 0.3625], ["Ge", 0.125, 0.125, 0.3155], ["Ge", 0.375, 0.375, 0.3155], ["Ge", 0.125, 0.625, 0.3155], ["Ge", 0.375, 0.875, 0.3155], ["Ge", 0.625, 0.125, 0.3155], ["Ge", 0.875, 0.375, 0.3155], ["Ge", 0.625, 0.625, 0.3155], ["Ge", 0.875, 0.875, 0.3155], ["Ge", 0.0, 0.0, 0.2704], ["Ge", 0.25, 0.25, 0.2704], ["Ge", 0.0, 0.5, 0.2704], ["Ge", 0.25, 0.75, 0.2704], ["Ge", 0.5, 0.0, 0.2704], ["Ge", 0.75, 0.25, 0.2704], ["Ge", 0.5, 0.5, 0.2704], ["Ge", 0.75, 0.75, 0.2704], ["Ge", 0.125, 0.375, 0.2254], ["Ge", 0.375, 0.125, 0.2254], ["Ge", 0.125, 0.875, 0.2254], ["Ge", 0.375, 0.625, 0.2254], ["Ge", 0.625, 0.375, 0.2254], ["Ge", 0.875, 0.125, 0.2254], ["Ge", 0.625, 0.875, 0.2254], ["Ge", 0.875, 0.625, 0.2254], ["Ge", 0.0, 0.25, 0.1803], ["Ge", 0.25, 0.0, 0.1803], ["Ge", 0.0, 0.75, 0.1803], ["Ge", 0.25, 0.5, 0.1803], ["Ge", 0.5, 0.25, 0.1803], ["Ge", 0.75, 0.0, 0.1803], ["Ge", 0.5, 0.75, 0.1803], ["Ge", 0.75, 0.5, 0.1803], ["Ge", 0.125, 0.125, 0.1352], ["Ge", 0.375, 0.375, 0.1352], ["Ge", 0.125, 0.625, 0.1352], ["Ge", 0.375, 0.875, 0.1352], ["Ge", 0.625, 0.125, 0.1352], ["Ge", 0.875, 0.375, 0.1352], ["Ge", 0.625, 0.625, 0.1352], ["Ge", 0.875, 0.875, 0.1352], ["Ge", 0.9956, 0.007, 0.089], ["Ge", 0.2481, 0.2491, 0.0866], ["Ge", 0.0, 0.4947, 0.0881], ["Ge", 0.2523, 0.753, 0.0915], ["Ge", 0.5064, 0.9958, 0.0894], ["Ge", 0.7566, 0.244, 0.0911], ["Ge", 0.4974, 0.502, 0.0907], ["Ge", 0.7467, 0.7534, 0.0884], ["Ge", 0.1207, 0.3723, 0.0364], ["Ge", 0.3863, 0.1262, 0.0452], ["Ge", 0.1358, 0.8885, 0.0478], ["Ge", 0.3765, 0.6309, 0.0456], ["Ge", 0.6232, 0.3692, 0.0505], ["Ge", 0.8934, 0.1472, 0.0405], ["Ge", 0.6326, 0.8804, 0.0384], ["Ge", 0.8764, 0.6285, 0.0455], ["Ge", 0.9787, 0.3006, 0.9752], ["Ge", 0.2784, 0.9929, 0.9998], ["Ge", 0.0345, 0.7363, 0.0097], ["Ge", 0.2339, 0.5286, 0.0015], ["Ge", 0.5341, 0.2296, 0.0015], ["Ge", 0.7503, 0.032, 0.9981], ["Ge", 0.4737, 0.7749, 0.9988], ["Ge", 0.7519, 0.487, 0.0077], ["O", 0.3059, 0.7603, 0.4976], ["O", 0.6857, 0.1095, 0.7078], ["O", 0.1178, 0.6148, 0.4714], ["Zr", 0.4204, 0.0103, 0.6174], ["O", 0.4254, 0.8533, 0.5796], ["O", 0.0328, 0.0273, 0.5877], ["O", 0.4999, 0.288, 0.7049], ["O", 0.5072, 0.5151, 0.5065], ["Zr", 0.5244, 0.3057, 0.8939], ["O", 0.6316, 0.898, 0.7646], ["O", 0.6829, 0.2525, 0.6276], ["O", 0.5639, 0.0628, 0.5894], ["Ta", 0.9141, 0.0768, 0.8981], ["O", 0.8142, 0.3144, 0.7058], ["Zr", 0.843, 0.9559, 0.6153], ["O", 0.783, 0.8567, 0.5673], ["O", 0.2241, 0.7518, 0.6914], ["O", 0.3138, 0.9446, 0.8925], ["O", 0.6198, 0.6022, 0.7788], ["O", 0.7546, 0.0618, 0.8612], ["O", 0.8228, 0.8451, 0.8089], ["O", 0.6875, 0.5293, 0.957], ["O", 0.0131, 0.0545, 0.4941], ["O", 0.2471, 0.0232, 0.7372], ["O", 0.6858, 0.5694, 0.8745], ["Zr", 0.617, 0.6327, 0.6521], ["O", 0.3968, 0.182, 0.882], ["Zr", 0.1422, 0.0852, 0.5337], ["O", 0.1712, 0.2638, 0.8932], ["O", 0.7382, 0.3844, 0.7945], ["O", 0.6836, 0.4002, 0.5597], ["Ta", 0.4306, 0.1361, 0.8148], ["O", 0.8375, 0.3809, 0.9776], ["O", 0.9197, 0.9053, 0.8835], ["O", 0.0491, 0.2998, 0.6512], ["O", 0.0348, 0.0255, 0.7991], ["O", 0.3424, 0.4347, 0.5892], ["O", 0.9408, 0.1675, 0.9485], ["Zr", 0.2375, 0.8502, 0.746], ["Ta", 0.8643, 0.8145, 0.9284], ["O", 0.6007, 0.7591, 0.7033], ["Ta", 0.9478, 0.9065, 0.7758], ["O", 0.769, 0.2688, 0.5051], ["O", 0.239, 0.9478, 0.6351], ["Ta", 0.2694, 0.6462, 0.6514], ["O", 0.495, 0.9878, 0.8405], ["O", 0.82, 0.1115, 0.5799], ["O", 0.6376, 0.1286, 0.9792], ["Zr", 0.6609, 0.1988, 0.5697], ["O", 0.8658, 0.5885, 0.7637], ["Ta", 0.6253, 0.9612, 0.7048], ["O", 0.3345, 0.231, 0.7771], ["O", 0.8434, 0.5785, 0.5501], ["Zr", 0.5113, 0.4668, 0.568], ["O", 0.4407, 0.4445, 0.8749], ["Ta", 0.8633, 0.1479, 0.7183], ["O", 0.5826, 0.6406, 0.5789], ["O", 0.1572, 0.4936, 0.8619], ["O", 0.1432, 0.224, 0.5743], ["Ta", 0.3496, 0.8931, 0.5311], ["O", 0.9331, 0.4415, 0.4852], ["O", 0.4746, 0.9984, 0.6814], ["Zr", 0.3236, 0.2646, 0.5842], ["O", 0.7311, 0.7649, 0.9665], ["Zr", 0.7585, 0.2342, 0.829], ["O", 0.8732, 0.8701, 0.4698], ["Zr", 0.6414, 0.3469, 0.6761], ["O", 0.7101, 0.9231, 0.6564], ["Ta", 0.7333, 0.6996, 0.5623], ["O", 0.2295, 0.1803, 0.4911], ["O", 0.5651, 0.4646, 0.6351], ["Zr", 0.1551, 0.1562, 0.776], ["Ta", 0.2395, 0.1031, 0.8946], ["O", 0.3683, 0.8771, 0.9801], ["Ta", 0.0605, 0.3594, 0.8637], ["O", 0.4826, 0.0791, 0.7612], ["O", 0.9039, 0.457, 0.8533], ["O", 0.8091, 0.1541, 0.7774], ["O", 0.7075, 0.3299, 0.8907], ["O", 0.1888, 0.7145, 0.6046], ["O", 0.2419, 0.0825, 0.9556], ["Ta", 0.6541, 0.675, 0.9234], ["O", 0.0149, 0.4013, 0.7415], ["O", 0.8726, 0.9682, 0.7287], ["Zr", 0.7622, 0.5408, 0.8127], ["O", 0.4933, 0.3037, 0.9554], ["O", 0.3921, 0.7454, 0.7509], ["Ta", 0.1249, 0.8745, 0.6052], ["O", 0.9932, 0.8186, 0.9642], ["O", 0.1262, 0.6326, 0.9845], ["O", 0.0677, 0.8073, 0.7574], ["O", 0.2931, 0.4973, 0.9515], ["O", 0.9239, 0.34, 0.5737], ["O", 0.9179, 0.2185, 0.864], ["Zr", 0.9756, 0.1958, 0.6071], ["Ta", 0.8745, 0.4822, 0.7177], ["O", 0.2234, 0.4995, 0.6748], ["O", 0.5692, 0.2254, 0.8318], ["O", 0.4884, 0.2802, 0.5599], ["O", 0.6195, 0.1202, 0.4724], ["O", 0.9921, 0.3885, 0.925], ["Ta", 0.3798, 0.8471, 0.8515], ["O", 0.5319, 0.782, 0.8248], ["Ta", 0.8366, 0.4155, 0.5343], ["O", 0.8584, 0.6496, 0.9153], ["O", 0.4509, 0.9577, 0.4909], ["O", 0.325, 0.0586, 0.5584], ["O", 0.3497, 0.7006, 0.8773], ["O", 0.0185, 0.1687, 0.7323], ["Zr", 0.6743, 0.9142, 0.8355], ["O", 0.9822, 0.8511, 0.633], ["O", 0.1753, 0.9003, 0.5443], ["O", 0.3603, 0.3691, 0.4683], ["O", 0.2706, 0.8512, 0.8098], ["Zr", 0.3829, 0.1675, 0.7144], ["O", 0.077, 0.0557, 0.8903], ["O", 0.094, 0.2897, 0.8119], ["Zr", 0.3049, 0.5377, 0.8918], ["O", 0.8102, 0.9825, 0.9471], ["O", 0.9759, 0.5221, 0.6765], ["O", 0.7595, 0.6855, 0.6238], ["Ta", 0.55, 0.7416, 0.7626], ["O", 0.6916, 0.8138, 0.8884], ["O", 0.7033, 0.7165, 0.5005], ["Ta", 0.1149, 0.3827, 0.6947], ["O", 0.7146, 0.5159, 0.6929], ["O", 0.4278, 0.6616, 0.6485], ["O", 0.2219, 0.2675, 0.7135], ["O", 0.36, 0.1753, 0.6377], ["O", 0.5059, 0.7033, 0.9482], ["O", 0.261, 0.0904, 0.8299], ["Zr", 0.8217, 0.4579, 0.9112], ["O", 0.8972, 0.1051, 0.6578]]}, "definitions": "The barrier for holes is the channel's valence edge less the insulator's, and that for electrons is the insulator's conduction edge less the channel's. By our own rule, the glass's valence edge passes over one filled level for every 20 anions, which in oxides usually puts it 0.2 to 0.7 eV under the highest, and with nitrogen can put it further. Its conduction edge passes over up to as many empty levels that are spread over fewer than ten atoms.", "run_times": ["r²SCAN and HSE06 on the channel's crystal in our DFT code (8 atoms): 44 s on 16 vCPUs (Intel Xeon).", "melt, quench and vibrations of the glass with PET-MAD, 6 runs (104 atoms): 978 to 2,252 s each on 4 vCPUs (AMD EPYC, Intel Xeon).", "r²SCAN relaxation of the glass in our DFT code, 6 runs (104 atoms): 138 to 628 s each on 16 vCPUs (AMD EPYC, Intel Xeon).", "levels of the glass in our DFT code, once with HSE06 and twice with dielectric-dependent PBE0, 6 runs (104 atoms): 210 to 450 s each on 16 vCPUs (AMD EPYC).", "melt and quench of the insulator on the channel with PET-MAD, 10 runs (221 atoms): 665 to 1,558 s each on 16 vCPUs (AMD EPYC, Intel Xeon).", "r²SCAN relaxation of the stack in our DFT code, 10 runs (221 atoms): 251 to 601 s each on 16 vCPUs (AMD EPYC, Intel Xeon)."]}